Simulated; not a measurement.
{"formula": "CsRa2Cr2F11", "space_group": "I4/mmm", "property": "effective masses", "method": {"name": "r²SCAN+U without spin–orbit coupling or phonons, as the bare bands' conductivity masses, averaged over each edge's carriers at 300 K", "program": "The DFT code and BoltzTraP2 26.3.1"}, "notes": ["A carrier's mass is the harmonic mean over directions.", "The distance to the next band is the least at one k-point, among the states within 0.1 eV of the edge.", "The moments are held in their order, which a real crystal may have lost at 300 K. Another order, even of nearly the same energy, can halve or double a heavy mass.", "Values are capped at 50 mₑ. A heavier mass is only rough, and the interpolation's noise can make it far too light.", "These masses can depend strongly on the U, and with the same U two codes differed by a quarter in one of our tests. Real carriers in such a crystal may hop as small polarons, which are left out.", "Coordinates of k are in the reciprocal axes of the conventional cell.", "The remaining notes are on the crystal's structure and ground state.", "Nearly all the compounds of Ra from which the hull is built are copies of like elements' compounds, so a missing competing phase is likelier than usual.", "In our tests on five chlorides and bromides, the gap in r²SCAN with a U was up to 1.5 eV too narrow. We have tested no fluoride, whose gap may be several eV too narrow.", "r²SCAN+U can choose the wrong magnetic order, or give one to a crystal that really has none."], "caution": "Some of these results are doubtful; see the notes after them.", "structure": {"cell": {"a": 6.133, "c": 15.37}, "sites": [["Cs", "2a", 0, 0, 0], ["Ra", "4d", 0, 0.5, 0.25], ["Cr", "4e", 0, 0, 0.3753], ["F", "2b", 0, 0, 0.5], ["F", "4e", 0, 0, 0.251], ["F", "16m", 0.2202, 0.2202, 0.3682]], "relaxed_in": "r²SCAN+U (U = 1 eV on Cr)", "starting_structure": "a guess, made by putting other elements into another crystal's structure, with its cell estimated from like compounds, by learned potentials and a fit to DFT's volumes"}, "values": {"electron_mass_mₑ": 6.1, "electron_masses_by_direction_mₑ": {"in the ab plane": 9.9, "along c": 3.4}, "electron_density_of_states_mass_mₑ": 4.7, "effective_density_of_conduction_states_at_300_K_per_cm3": 2.6e+20, "conduction_bottom_at": "zone-boundary point k = (0, 0, 1)", "distance_to_the_next_conduction_band_of_its_spin_eV": 0.21, "hole_mass_mₑ": "over 50", "hole_masses_by_direction_mₑ": {"in the ab plane": "over 50", "along c": "over 50"}, "hole_density_of_states_mass_mₑ": 29, "effective_density_of_valence_states_at_300_K_per_cm3": 4e+21, "valence_top_at": "zone-boundary point k = (0.5, 0.5, 0.5)", "distance_to_the_next_valence_band_of_its_spin_eV": 0.0}, "ground_state": {"method": "r²SCAN+U", "program": "dft", "energy_above_hull_meV_per_atom": 0, "magnetic_order": "antiferromagnetic"}, "notes_on_the_results": {"notes": ["Holes, whose edge lies at the zone-boundary point k = (0.5, 0.5, 0.5): 82 mₑ in the ab plane and 1600 along c, with a harmonic mean of 120. Their density-of-states mass, with all bands and valleys, is 29.3 mₑ. At the edge's own wavevector, the next band of its spin lies 0.09 eV lower. Among the states within 0.1 eV of the edge, that vertical distance falls to zero."], "on_the_method": {"known_error": "We have no test on magnets or on bands as narrow as its electrons' and holes', whose masses depend strongly on the functional and the U, and whose real carriers often hop as small polarons."}}, "run_times": {"this_property": ["r²SCAN+U single point with band energies, 4 runs (16 atoms, 147 k-points, spin-polarised): from 19 s (bands at 27 k-points) to 69 s (bands at 320 k-points) on 16 vCPUs, summing to 3.4 min.", "BoltzTraP2, band interpolation and Boltzmann transport (16 atoms, 10 bands, 66 irreducible k-points): 4 s on 4 vCPUs (AMD EPYC).", "Together these used 55 vCPU-minutes."]}}